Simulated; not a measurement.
{"formula": "Ba3Ta5O15", "space_group": "P4/mbm", "property": "lattice thermal conductivity", "of": {"temperature_K": 300}, "method": {"name": "harmonic phonons by finite displacements in r²SCAN", "program": "Our DFT code for the forces and phonopy 4.13 for the interpolation, with our own scripts for the force constants and sums", "known_error": "In our tests of r²SCAN, 11 of 136 crystals with a measured structure had an imaginary mode, and in 7 crystals whose lowest mode was at 20i to 73i cm⁻¹, VASP's lay within 9 cm⁻¹ of it."}, "notes": ["The electrons are smeared by 0.15 eV, which weakens any anomaly that comes from the Fermi surface.", "In a metal an imaginary mode can depend on the functional: in our test on a compound without moments, one of about 70i cm⁻¹ in r²SCAN was a real 75 in PBEsol.", "The k-points can move a metal's low modes far: in our tests a denser mesh raised one by half in one metal, and made a large imaginary one real in another.", "The values leave out spin–orbit coupling."], "caution": "The crystal's structure or ground state is in some doubt; see the notes after the results.", "values": {"conductivity_W_per_m_K": null}, "structure": {"cell": {"a": 12.637, "c": 3.982}, "sites": [["Ba", "2a", 0, 0, 0], ["Ba", "4g", 0.1693, 0.6693, 0], ["Ta", "2c", 0, 0.5, 0.5], ["Ta", "8j", 0.0766, 0.2131, 0.5], ["O", "2d", 0, 0.5, 0], ["O", "4h", 0.2813, 0.7813, 0.5], ["O", "8i", 0.0779, 0.2084, 0], ["O", "8j", 0.0067, 0.6563, 0.5], ["O", "8j", 0.0683, 0.8595, 0.5]], "relaxed_in": "r²SCAN", "starting_structure": "a calculated one from the Materials Project"}, "ground_state": {"method": "r²SCAN", "program": "our DFT code", "energy_above_hull_meV_per_atom": 0, "magnetic_order": "none"}, "notes_on_the_results": {"notes": ["No conductivity was calculated, since the Boltzmann equation needs every phonon to be real.", "There are imaginary modes at 3 of the 6 wavevectors that were calculated. The lowest calculated mode is 13i cm⁻¹ at A. It has 86% of its kinetic energy on Ba and 14% on O, and moves the atoms mostly perpendicular to c. Ba moves furthest. So the crystal, as calculated, would probably distort at 0 K, unless zero-point motion prevents it. Heat can make such a structure stable, which harmonic phonons can't show.", "The remaining notes are on the crystal's structure and ground state.", "The ground state's Fermi level lies about 0.5 eV above a gap of about 3.0 eV, with 2 electrons between them for every 46 atoms. A functional without exact exchange, or a high symmetry, can spread out a carrier that the real crystal traps."]}, "run_times": {"this_property": ["Our DFT code, r²SCAN single point, 145 runs: from 33 s (46 atoms, 96 k-points) to 16 min (92 atoms, 128 k-points) on 16 vCPUs, summing to 8.4 h.", "phonopy, phonon spectrum and thermal properties from given force constants (46 atoms): 3 s on 4 vCPUs (AMD EPYC).", "phonopy, phonon density of states from given force constants (46 atoms): 2 s on 4 vCPUs (AMD EPYC).", "Together these used 134 vCPU-hours."]}}